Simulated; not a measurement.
{"step": "RuCp2* → Ru(Cp)* + (Cp)*", "covered_by": "NH*, 6 in the cell, or 3.8 a nm²", "abbreviations": {"Cp": "cyclopentadienyl, C5H5"}, "face": "Ru(0001)", "about": "Part of a network of reactions for the thermal atomic layer deposition of Ru on itself. The slab was cut from the crystal at rev-vdW-DF2's lattice (a = 2.711, c = 4.276 Å), and is 6.4 Å thick, with its lowest 50% of atoms held. In rev-vdW-DF2's tests of this slab with Cl, CO and an adatom, a finer k-mesh than the energies' moved an energy of adsorption by up to 0.01 eV (0.5%), a wider cell (where the site was the same) by 0.01 eV (0.6%), and more held layers by 0.07 eV (3.3%), where the percentages are of those energies' mean size.", "method": "Plane-wave PAW DFT in our DFT code. rev-vdW-DF2 made the structures and vibrations, from starts that learned potentials proposed, and r²SCAN+rVV10, optB88-vdW and RPBE are single points on those structures. optB88-vdW is close kin to rev-vdW-DF2, so their agreement shows little. RPBE has no dispersion, so it binds large fragments too weakly, to the slab and to each other. A star marks what is adsorbed. Energies are electronic, with no zero-point energy unless they say so. PET-MAD ran with D3 dispersion. The slab is Ru100, with its lowest 50 atoms held, in a cell of 1.59 nm² by 27.5 Å, with a dipole correction. Its k-mesh is 2×2 shifted for structures and 3×3 shifted for energies, which are extrapolated from a Gaussian smearing of 0.2 eV. Each energy had a search for lower electronic states. rev-vdW-DF2's also tested for a magnet, and the other methods have spin only where it found one. In a bond or a structure the slab's atoms are marked (s) and the layer's (l), and z is from the slab's highest atom under the layer alone. Atoms count as bonded within 1.22 times the sum of their covalent radii plus 0.1 Å, and hollows of different stacking aren't told apart. Wavenumbers are with the slab held still, so by the reduced mass the stretch of a bond to one of its atoms is too low, by up to about half where that atom is much the lighter. The layer is held still too, so the stretch of a heavy atom's bond to one of its light atoms can be several times too low. The layer's copies are spectators, and whatever the equation names is added to them. Every structure has that same count, which stay whole on the slab but are arranged anew, and its energy is taken against the layer alone, as its own search arranged it, which needn't be the lowest way. What is added can squeeze the spectators into the rest of a small cell, which can cost more than on a wide face at this coverage. Only a metal atom that is added, bare or in a complex, may bond to spectators, and not if one of its ligands is their like. Any other bond to one counts as another species, and so as another step. Whether such a layer would form, or last at a process's temperature, isn't tested here. Each reactant and product is at its lowest found, in a cell of its own with the whole layer. But RuCp2* was sought by landing the free molecule, so a lower form may lie behind a barrier. A path may pass through such a form, and the values still count from the given one.", "the_layer_alone_in_rev-vdW-DF2": {"copies_by_their_bonds": {"N to 3 Ru": 6}}, "search": "The learned potential PET-MAD began 32 scans, tried tops in 112 further arrangements of the spectators, and refined the lowest. DFT tried 3 of its lowest paths, and a lower one may exist. Moves between sites, of the spectators too, are taken to be faster than the step.", "known_errors": ["Against 15 barriers of small molecules on Ru, Rh, Ir and NiAl, derived from measurements (three are those of functionals that match molecular beams, one of them RPBE), the mean absolute error was 0.41 eV (46% of the mean size) in rev-vdW-DF2, 0.50 (55%) in r²SCAN+rVV10, 0.35 (39%) in optB88-vdW and 0.16 (18%) in RPBE. On average rev-vdW-DF2 put the 7 from the gas 0.56 eV (77%) too low, the 5 splittings on the surface 0.29 eV (31%) too low and the 3 recombinations 0.28 eV (22%) too high. In rev-vdW-DF2, 29 differences between them of over 0.2 eV (0.87 on average) were 58% off, and 86% had the right sign. So rev-vdW-DF2 missed our pass mark (0.2 eV and 25%, with differences under 50% off and 85% right in sign). RPBE met it. Trends between faces are barely tested. No measured case had a halogen, a precursor or a large ligand, or was on Mo or a silicide.", "In all 26 whole reactions that were checked against tabulated enthalpies (of metal halides, carbonyls and RuO₄), all four methods put the way from the gaseous precursor to the film too far uphill, by a mean 1.6 to 1.9 eV a molecule (47% to 57% of the mean size). Their spread doesn't show this error, and how it's shared among the steps is unknown.", "That check is of clean faces. Among spectators only two values were checked, water's binding among O on Ru and CO's barrier to burning among O on Rh (with 0.44 of a layer, against the measured 0.5), and the mean absolute error was 0.18 eV (20% of the mean size) in rev-vdW-DF2, 0.33 (37%) in r²SCAN+rVV10, 0.18 (21%) in optB88-vdW and 0.27 (30%) in RPBE. These are too few for a pass.", "A lower arrangement may exist. A fragment that is no step's reactant has seldom had such a start.", "Of 161 random states and tops on covered faces, a search twice as long from another seed found one lower by over 0.1 eV for 29 (18%), by 1.12 eV at most, and only a higher one for 25. It found one for 1 of the 2 that had none.", "In 14 random cases with no spin in the narrower cells, VASP's r²SCAN+rVV10 gave the saddles' heights over their two ends within 0.008 eV of this program's on average (1.0% of their mean size), and 0.04 eV at worst."], "outcome": "The top is a saddle that was converged on DFT's forces, with a negative curvature along its mode. DFT relaxations from its two sides gave the structures before and after it. Those could stop at 0.05 eV/Å, so either may be a shelf and no true minimum. The saddle's mode hardly changes the reacting Ru–C distance, so it's mainly another motion, such as a turn, a slide or an approach to the slab.", "top_above_the_reactants_eV": {"covered": {"rev-vdW-DF2": 1.42, "r²SCAN+rVV10": 1.34, "optB88-vdW": 1.6, "RPBE": 2.47, "range": "1.13 eV, 66% of their mean size (0.26 eV without RPBE)"}, "clean": {"rev-vdW-DF2": 1.19, "r²SCAN+rVV10": 1.26, "optB88-vdW": 1.21, "RPBE": 1.25}}, "top_above_the_free_molecule_eV": {"covered": {"rev-vdW-DF2": 0.7, "r²SCAN+rVV10": 0.47, "optB88-vdW": 0.74, "RPBE": 2.63, "range": "2.16 eV, 190% of their mean size (0.27 eV without RPBE)", "signs": "agree"}, "clean": {"rev-vdW-DF2": 0.08, "r²SCAN+rVV10": -0.18, "optB88-vdW": 0.15, "RPBE": 1.78}}, "rise_of_the_top_from_the_clean_face_eV": {"rev-vdW-DF2": 0.63, "r²SCAN+rVV10": 0.64, "optB88-vdW": 0.6, "RPBE": 0.85, "range": "0.25 eV, 37% of their mean size (0.04 eV without RPBE)", "signs": "agree"}, "rates": {"about": "By transition-state theory, at kT/h over the highest in free energy of the top and the two sides, with no tunnelling, diffusion or count of equivalent paths. Where two fragments meet, a constant is per site, and is to be multiplied by both coverages. The adsorbate's atoms vibrate harmonically on a rigid slab, with imaginary modes and those under 50 cm⁻¹ raised to that, which understates the entropy of what is loosely bound. They leave out the layer's own vibrations and the entropy of its arrangements. The products apart have no energy here, so no rise to them is counted.", "°C": [200, 300, 400], "forward": {"rev-vdW-DF2_zero_point_change_to_the_top_eV": -0.19, "rev-vdW-DF2_prefactor_over_the_top_at_300_°C_per_s": "2.1e+12", "log10_rate_constant_per_s": {"rev-vdW-DF2": [-0.8, 1.5, 3.2], "r²SCAN+rVV10": [0.0, 2.2, 3.8], "optB88-vdW": [-2.8, -0.1, 1.9], "RPBE": [-12.0, -7.7, -4.7], "range": [12.0, 9.9, 8.5], "range_without_RPBE": [2.8, 2.3, 1.9]}}, "from_the_gas": {"about": "Of an ideal gas that is trapped at every collision, and then either leaves or takes this step, on 15 sites a nm². It assumes a free way to where the path begins, which may be a ready hole in the layer, so the real chance may be orders of magnitude lower.", "collisions_per_site_and_s_at_10_Pa": [5300.0, 4800.0, 4500.0], "log10_chance_per_collision_if_the_way_in_is_free": {"rev-vdW-DF2": [-10.3, -9.0, -8.1], "r²SCAN+rVV10": [-7.7, -6.9, -6.3], "optB88-vdW": [-10.7, -9.4, -8.4], "RPBE": [-30.8, -26.0, -22.5], "range": [23.1, 19.1, 16.2], "range_without_RPBE": [3.0, 2.5, 2.1]}}}, "in_rev-vdW-DF2": {"apart": {"RuCp2*": "it lies clear of the slab"}, "along_the_path": {"before": {"eV_against_the_top_on_the_structures_mesh": -0.03, "parting_Ru1–C14_Å": 2.18, "bonded": "C to 1 Ru (×5)"}, "top": {"eV_against_the_top_on_the_structures_mesh": 0.0, "parting_Ru1–C14_Å": 2.19, "bonded": "C to 1 Ru (×5)"}, "after": {"eV_against_the_top_on_the_structures_mesh": -2.94, "parting_Ru1–C14_Å": 3.64, "bonded": "Ru to 4 Ru; C to 1 Ru (×5)"}}, "at_the_top": {"bonds_to_the_slab_Å": {"C12–Ru(s)": [2.26], "C14–Ru(s)": [2.17], "C16–Ru(s)": [2.25], "C18–Ru(s)": [2.25], "C20–Ru(s)": [2.4]}, "own_bonds_Å": {"Ru1–C2": 2.12, "Ru1–C4": 2.15, "C2–C4": 1.44, "Ru1–C6": 2.14, "C4–C6": 1.44, "Ru1–C8": 2.17, "C6–C8": 1.44, "Ru1–C10": 2.13, "C2–C10": 1.45, "C8–C10": 1.43, "Ru1–C12": 2.25, "Ru1–C14": 2.19, "C12–C14": 1.49, "Ru1–H15": 1.9, "C14–H15": 1.16, "C14–C16": 1.46, "C16–C18": 1.47, "C12–C20": 1.47, "C18–C20": 1.43}, "bader_charge_e": -0.26, "bader_charges_e": {"Ru1": 0.54, "C2": -0.09, "C4": -0.1, "C6": -0.1, "C8": -0.1, "C10": -0.09, "C12": -0.3, "C14": -0.28, "C16": -0.12, "C18": -0.11, "C20": -0.1}, "work_function_eV": {"the_layer_alone": 4.18, "with_it": 3.5}, "wavenumbers_cm-1": "52i 36 49 60 70 82 102 115 190 240 297 342 384 409 425 481 538 548 566 630 656 730 733 751 779 788 793 796 798 830 849 865 868 869 940 964 974 987 1019 1033 1036 1060 1090 1195 1236 1237 1268 1317 1329 1335 1341 1377 1396 2386 2835 3077 3087 3094 3103 3103 3123 3142 3149", "to_the_nearest_spectators_Å": ["H13–N(l) 2.64", "H11–H(l) 2.80", "H19–N(l) 3.04"], "structure_Å": "Ru1 0.00 0.00 3.60; C2 1.40 -1.57 3.81; H3 2.15 -1.81 3.05; C4 1.55 -0.69 4.93; H5 2.44 -0.12 5.19; C6 0.30 -0.65 5.62; H7 0.07 -0.04 6.49; C8 -0.61 -1.57 4.98; H9 -1.63 -1.77 5.29; C10 0.06 -2.11 3.85; H11 -0.35 -2.80 3.10; C12 0.49 1.55 2.05; H13 1.41 0.95 1.88; C14 -0.92 1.08 1.93; H15 -1.28 0.02 2.20; C16 -1.78 2.25 2.05; H17 -2.77 2.22 2.51; C18 -0.92 3.44 2.11; H19 -1.26 4.38 2.53; C20 0.44 3.01 2.09; H21 1.29 3.63 2.40; Ru(s) 0.95 1.41 -0.17; Ru(s) -1.76 1.41 -0.04; Ru(s) -0.37 3.73 -0.05; N(l) 3.68 -0.17 1.11; H(l) -1.77 -5.02 2.17; N(l) -0.30 6.92 1.15"}}, "notes": ["RuCp2* is bound differently on the clean face (C to 1 Ru (×3)), so the two faces' values are of unlike states.", "On the clean face, the saddle's mode hardly changes the reacting Ru–C distance, so it's mainly another motion, such as a turn, a slide or an approach to the slab.", "In RPBE the reactant lies above the free molecule at this structure, so barriers and rates from that state mean little there."], "run_times": ["a search for a fragment's layers with the learned potential PET-MAD (162 atoms): 2,599 s on 16 vCPUs (AMD EPYC).", "anneals by molecular dynamics, and relaxations with a learned potential, and not DFT (112 atoms): 93 s on one shared H100.", "relaxations with a learned potential, and not DFT (112 atoms): 1 s on one shared H100.", "rev-vdW-DF2 relaxation of a slab in our DFT code, 4 runs (112 atoms): 84 to 139 s each on 16 vCPUs (AMD EPYC).", "rev-vdW-DF2 single point on a slab in our DFT code, with a search for lower electronic states, 4 runs (112 to 133 atoms): 53 to 1,505 s each on 16 vCPUs (AMD EPYC).", "a search for a fragment's poses with the learned potential PET-MAD (121 atoms): 428 s on 16 vCPUs (AMD EPYC).", "a search for a step's saddles with the learned potential PET-MAD, 2 runs (121 to 133 atoms): 3,684 to 6,174 s each on 16 vCPUs (AMD EPYC).", "a search for a fragment's poses among spectators with the learned potential PET-MAD (133 atoms): 318 s on 16 vCPUs (AMD EPYC).", "rev-vdW-DF2 search for a saddle and its ends in our DFT code, with the learned potential PET-MAD choosing the steps (133 atoms): 4,422 s on 16 vCPUs (Intel Xeon).", "r²SCAN+rVV10 single point on a slab in our DFT code, with a search for lower electronic states, 2 runs (112 to 133 atoms): 317 to 738 s each on 16 vCPUs (AMD EPYC).", "optB88-vdW single point on a slab in our DFT code, with a search for lower electronic states, 2 runs (112 to 133 atoms): 142 to 166 s each on 16 vCPUs (AMD EPYC).", "RPBE single point on a slab in our DFT code, with a search for lower electronic states, 2 runs (112 to 133 atoms): 80 to 140 s each on 16 vCPUs (AMD EPYC).", "rev-vdW-DF2 force constants of an adsorbate by finite differences in our DFT code, 4 runs (133 atoms): 1,479 to 2,028 s each on 16 vCPUs (AMD EPYC)."]}